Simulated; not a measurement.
{"formula": "LaPt2Ge2", "space_group": "P4/nmm", "property": "surface energy and work function", "of": {"face": "(1 0 0)", "termination": "LaPt2Ge2, with LaPt2Ge2 at 2.21 Å beneath it as cut"}, "method": {"name": "r²SCAN on a slab", "program": "dft", "known_error": "In our r²SCAN tests, work functions were 0.2 eV too low on average and up to 0.7 (37 faces of 16 crystals), and five elements' mean surface energies within 21% of measurement; compounds' are untested."}, "notes": ["The surface stress is rough: in our test on one face of a metal, it went from 0.8 to 1.9 N/m with the mesh and the thickness.", "The cut breaks 13.6 La–Ge (3.29 to 3.37 Å), 13.6 La–Pt (3.36 Å), 9.1 Pt–Ge (2.52 to 2.55 Å) and 4.5 Pt–Pt (3.13 Å) bonds per nm², for the two new faces together.", "The slab is bare and stoichiometric. A learned potential (PET-OMat) chose its cut and starting positions, from which r²SCAN relaxed it, with its middle held. A reconstruction may have been missed, and no other thickness was tried.", "The values leave out spin–orbit coupling.", "The remaining notes are on the crystal's structure and ground state.", "A real form can lie above another if it is made at high pressure or temperature. DFT can also misrank two forms, as r²SCAN puts rutile above anatase, and hcp Co above bcc."], "caution": "The crystal's structure or ground state is in some doubt; see the notes after the results.", "values": {"surface_energy_J_per_m2": 1.1, "work_function_eV": 4.07, "tensile_surface_stress_averaged_over_directions_N_per_m": 2.3, "outer_atoms_move_out_from_slab_middle_A": {"La": -0.14, "Pt": {"least": -0.33, "greatest": -0.04}, "Ge": {"least": 0.05, "greatest": 0.22}}}, "structure": {"origin_choice": 2, "cell": {"a": 4.424, "c": 9.946}, "sites": [["La", "2c", 0.25, 0.25, 0.2547], ["Pt", "2a", 0.75, 0.25, 0], ["Pt", "2c", 0.25, 0.25, 0.6208], ["Ge", "2b", 0.75, 0.25, 0.5], ["Ge", "2c", 0.25, 0.25, 0.8719]], "relaxed_in": "r²SCAN", "starting_structure": "a calculated one from the Materials Project", "slab": {"atoms": 30, "thickness_A": 13.3, "surface_cell": {"a": 4.42, "b": 9.95, "gamma": 90.0}}}, "ground_state": {"method": "r²SCAN", "program": "dft", "energy_above_hull_meV_per_atom": 12, "magnetic_order": "none"}, "notes_on_the_results": {"notes": ["The remaining notes are on the crystal's structure and ground state.", "The crystal lies 12 meV per atom above another structure of this formula, one from the Materials Project in space group P2_1/c."]}, "run_times": {"this_property": ["The learned potential PET-OMat, first guess at the structure, which DFT may not use (10 atoms): 9 s on 4 vCPUs (AMD EPYC).", "The learned potential PET-OMat, screening and relaxations of candidate slabs, 4 runs (at most 112 atoms): from 29 s (1 face) to 3.9 min (13 faces) on 16 vCPUs (AMD EPYC), summing to 6.5 min.", "r²SCAN relaxation in a fixed cell, 4 runs (cell with vacuum): from 25 s (20 atoms, 81 k-points, 4 steps) to 78 s (30 atoms, 36 k-points, 6 steps) on 16 vCPUs (AMD EPYC), summing to 3.3 min.", "r²SCAN single point, 7 runs: from 13 s (10 atoms, 1,183 k-points) to 56 s (30 atoms, 78 k-points, cell with vacuum) on 16 vCPUs (AMD EPYC), summing to 3.9 min.", "Together these used 3.7 vCPU-hours.", "These runs were for 4 cuts of its faces together."]}}